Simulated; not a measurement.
{"material": "Fm-3m Au(111) on Pnma Ru₄Si₃(001)", "family": "joints between two conductors", "design": {"substrate": "Ru4Si3", "film": "Au", "fit": 1}, "method": "One abrupt interface between two stoichiometric slabs in vacuum, at 0 K, with the film strained to the substrate. Indices are on the axes of each space group's standard setting. Each crystal was relaxed beforehand in r²SCAN+rVV10 in VASP. The learned potential PET-MAD ranked its faces and endings, and with D3 chose the arrangement, and but for magnetic metals and some other magnets set the film's thinning and inner displacements and each slab's far face, which DFT holds as they are. r²SCAN+rVV10 in our DFT code (PAW, 480 eV, dipole correction) relaxed up to 6 Å on each side of the interface, and the same atoms of each slab alone, for up to three pairs of endings. The values are those of the pair with the highest work of separation less the cost of its two cuts, which is the potential's less what the bare slabs gain in DFT.", "check_against_measurements": {"summary": "The works were compared with published values for 30 pairs. The 6 pairs of solid elements, whose values rest on estimated surface energies, were 0.27 J/m² off (root mean square), but the 24 of a metal on a carbide, nitride or boride, mostly measured as liquid drops and then raised by 28% (the median by which the solid metals' calculated surface energies exceed their liquids' measured surface tensions), were 1.3 J/m² too high on average, and their differences hardly beat predicting none (1.15 against 1.26 J/m²). The work functions of 41 faces, nearly all of elements, were 0.31 eV off, and 0.11 eV too low on average. Works between other compounds, and the distance, are unchecked. About a fifth of the library was added after this comparison: most of its magnets, ordered alloys and semimetals, every crystal of over 24 atoms, and those with Pr, Nd or a noble gas.", "properties": {"work of separation": {"bar": "missed, with an error in a change of 1.18 J/m², against a bar of 0.45 and 1.44 for predicting no change", "least_change_taken_as_resolved": "1.45 J/m²"}, "contact potential": {"bar": "missed, with an error in a change of 0.41 eV, against a bar of 0.30 and 0.82 for predicting no change", "least_change_taken_as_resolved": "0.45 eV"}}}, "warnings": ["Only those faces of Ru₄Si₃ that have small cells were tried, so it may have one of lower energy.", "Nothing tests how far the two crystals would react in time, or whether this interface could be grown. Other faces, endings or oxygen contents can give very different values."], "substrate": {"formula": "Ru4Si3", "space_group": "Pnma", "lattice_lengths_A": [5.172, 4.007, 17.111], "face": "(001)", "cells_in_the_ending": 1, "outer_planes_before_relaxing": "RuSi, Ru at 1.0 Å, Si at 1.5 Å, Ru at 2.3 Å", "on_the_relaxed_bare_face": "each element's outermost atom lies at a depth of 0.0 Å for Si and 0.1 Å for Ru", "bare_work_function_eV": 4.58}, "film": {"formula": "Au", "space_group": "Fm-3m", "lattice_lengths_A": [4.112, 4.112, 4.112], "face": "(111)", "cells_in_the_ending": 1, "outer_planes_before_relaxing": "Au, Au at 2.4 Å", "note": "The lattice lengths are the unstrained crystal's, and the bare levels the strained film's.", "bare_work_function_eV": 5.14}, "fit": "8 cells of Au(111) on 3 of Ru₄Si₃(001), with [1-21] along [100], in 62.2 Å² and 124 atoms; the film is strained by +3.4% and +2.7% in the plane and −3.9% along its normal", "values": {"work_of_separation_J_per_m2": 2.97, "shortest_distance_across_A": 2.46, "contact_potential_eV": 0.56}, "standard_errors": {}, "definitions": {"work_of_separation_J_per_m2": "The energy to part the interface into two relaxed slabs, with the film still strained.", "shortest_distance_across_A": "The shortest distance between an atom of the substrate and one of the film.", "contact_potential_eV": "The film's work function less the substrate's, on the bare faces that join."}, "search": ["the learned potential PET-MAD, with D3's dispersion, relaxed 48 placings of 3 pairs of endings, and has a work of separation of 3.03 J/m² for this one", "Ru₄Si₃ ends, before relaxing and in one cell of its face, in RuSi, Ru at 1.0 Å, Si at 1.5 Å, Ru at 2.3 Å"], "other_endings": ["in the same DFT with Ru₄Si₃ ending in RuSi, RuSi at 1.1 Å, RuSi at 2.4 Å, which ranks 0.15 J/m² behind: contact potential +0.50 eV and work of separation 2.80 J/m², with a bare work function of 4.64 eV for Ru₄Si₃ and Au–Si nearest across (its joined cell's furthest atom, of Au, moved 0.40 Å)", "in the same DFT with Ru₄Si₃ ending in RuSi, RuSi at 1.3 Å, RuSi at 2.4 Å, which ranks 0.18 J/m² behind: contact potential +0.51 eV and work of separation 2.79 J/m², with a bare work function of 4.63 eV for Ru₄Si₃ and Au–Si nearest across (its joined cell's furthest atom, of Au, moved 0.41 Å)"], "bonding": "shortest distance across 2.46 Å (Au–Si, the film's atom first); contacts within 1.17 times their covalent radii and 0.7 Å of both atoms' shortest: Au–Si 11.3 per nm² at 2.46–2.65 Å, Au–Ru 25.7 per nm² at 2.67–3.19 Å", "structure": {"cell_A": [[0.0, 5.172, 0.0], [-12.021, 0.0, 0.0], [0.0, 0.0, 40.32]], "symbols": "Si Ru Ru Si Si Ru Ru Si Ru Ru Si Ru Ru Si Si Ru Ru Si Si Ru Ru Si Ru Ru Si Ru Ru Si Si Ru Ru Si Si Ru Ru Si Ru Ru Si Ru Ru Si Si Ru Ru Si Si Ru Ru Si Ru Ru Si Ru Ru Si Si Ru Ru Si Si Ru Ru Si Ru Ru Si Ru Ru Si Si Ru Ru Si Si Ru Ru Si Ru Ru Si Ru Ru Si Au Au Au Au Au Au Au Au Au Au Au Au Au Au Au Au Au Au Au Au Au Au Au Au Au Au Au Au Au Au Au Au Au Au Au Au Au Au Au Au", "substrate_atoms": 84, "positions_from_the_learned_potential_A": [[-7.01, 4.39, 6.74], [-7.01, 1.69, 6.76], [-5.01, 3.53, 7.81], [-5.01, 0.82, 7.72], [-7.01, 2.56, 8.97], [-7.01, 5.17, 9.09], [-5.01, 1.77, 10.03], [-5.01, 4.48, 10.33], [-7.01, 3.39, 11.23], [-7.01, 0.8, 11.7], [-5.01, 1.94, 12.49], [-5.01, 4.35, 12.93], [-7.01, 2.54, 13.91], [-7.01, 5.15, 13.96], [-5.01, 3.37, 15.16], [-5.01, 0.9, 15.23], [-7.01, 4.28, 16.24], [-7.01, 1.8, 16.31], [-5.01, 0.01, 17.48], [-5.01, 2.62, 17.54], [-7.0, 0.81, 18.54], [-7.0, 3.15, 19.08], [-5.01, 4.37, 19.74], [-5.01, 1.79, 20.2], [-7.02, 0.54, 21.0], [-7.02, 3.32, 21.58], [-5.01, 0.04, 22.26], [-5.01, 2.56, 22.47], [-3.0, 4.39, 6.74], [-3.01, 1.69, 6.76], [-1.0, 3.53, 7.81], [-1.0, 0.82, 7.72], [-3.01, 2.56, 8.97], [-3.01, 5.17, 9.09], [-1.0, 1.77, 10.03], [-1.0, 4.48, 10.33], [-3.0, 3.39, 11.23], [-3.01, 0.8, 11.7], [-1.0, 1.94, 12.49], [-1.0, 4.35, 12.93], [-3.01, 2.54, 13.91], [-3.01, 5.15, 13.96], [-1.0, 3.37, 15.16], [-1.0, 0.9, 15.23], [-3.01, 4.28, 16.24], [-3.01, 1.8, 16.31], [-1.01, 0.03, 17.48], [-1.0, 2.62, 17.54], [-3.02, 0.81, 18.53], [-3.02, 3.16, 19.07], [-1.06, 4.4, 19.72], [-0.99, 1.83, 20.19], [-3.0, 0.54, 20.99], [-2.99, 3.33, 21.57], [-1.02, 0.13, 22.31], [-0.9, 2.7, 22.41], [-11.02, 4.39, 6.74], [-11.02, 1.69, 6.76], [-9.02, 3.53, 7.81], [-9.02, 0.82, 7.72], [-11.02, 2.56, 8.97], [-11.02, 5.17, 9.09], [-9.02, 1.77, 10.03], [-9.01, 4.48, 10.33], [-11.02, 3.39, 11.23], [-11.02, 0.8, 11.7], [-9.02, 1.94, 12.49], [-9.02, 4.35, 12.93], [-11.02, 2.54, 13.91], [-11.02, 5.15, 13.96], [-9.02, 3.37, 15.16], [-9.02, 0.9, 15.23], [-11.02, 4.28, 16.24], [-11.02, 1.8, 16.31], [-9.01, 0.03, 17.48], [-9.02, 2.62, 17.54], [-11.02, 0.78, 18.54], [-11.02, 3.21, 18.98], [-8.96, 4.4, 19.72], [-9.03, 1.83, 20.19], [-11.02, 0.76, 21.07], [-11.02, 3.55, 21.39], [-9.01, 0.12, 22.31], [-9.12, 2.7, 22.42], [-3.53, 3.19, 33.58], [-3.53, 1.47, 31.26], [-5.03, 2.33, 28.99], [-3.49, 3.12, 26.73], [-3.31, 1.36, 24.0], [-6.53, 3.19, 33.58], [-6.53, 1.47, 31.26], [-8.04, 2.33, 28.99], [-6.56, 3.12, 26.74], [-6.76, 1.36, 23.96], [-5.03, 0.61, 33.58], [-5.03, 4.05, 31.26], [-6.53, 4.91, 28.99], [-5.03, 0.65, 26.6], [-5.04, 3.92, 24.59], [-9.54, 3.19, 33.58], [-9.54, 1.47, 31.26], [-11.04, 2.33, 28.99], [-9.57, 3.26, 26.71], [-9.6, 1.55, 24.54], [-8.04, 0.61, 33.58], [-8.04, 4.05, 31.26], [-9.54, 4.91, 28.99], [-7.96, 0.59, 26.66], [-7.92, 3.97, 24.43], [-0.52, 3.19, 33.58], [-0.52, 1.47, 31.26], [-2.03, 2.33, 28.99], [-0.5, 3.26, 26.7], [-0.45, 1.56, 24.54], [-11.04, 0.61, 33.58], [-11.04, 4.05, 31.26], [-0.52, 4.91, 28.99], [-11.04, 0.59, 26.73], [-11.04, 4.2, 24.17], [-2.02, 0.61, 33.58], [-2.03, 4.05, 31.26], [-3.53, 4.91, 28.99], [-2.09, 0.59, 26.66], [-2.15, 3.98, 24.4]], "relaxed_positions_A": [[-7.01, 4.39, 6.74], [-7.01, 1.69, 6.76], [-5.01, 3.53, 7.81], [-5.01, 0.82, 7.72], [-7.01, 2.56, 8.97], [-7.01, 5.17, 9.09], [-5.01, 1.77, 10.03], [-5.01, 4.48, 10.33], [-7.01, 3.39, 11.23], [-7.01, 0.8, 11.7], [-5.01, 1.94, 12.49], [-5.01, 4.35, 12.93], [-7.01, 2.54, 13.91], [-7.01, 5.15, 13.96], [-5.01, 3.37, 15.16], [-5.01, 0.9, 15.23], [-7.01, 4.28, 16.24], [-7.01, 1.8, 16.31], [-5.01, 0.0, 17.49], [-5.01, 2.62, 17.54], [-7.0, 0.8, 18.56], [-7.0, 3.14, 19.13], [-5.01, 4.36, 19.77], [-5.01, 1.78, 20.22], [-7.01, 0.52, 21.0], [-7.03, 3.32, 21.59], [-5.01, 0.01, 22.31], [-5.01, 2.52, 22.51], [-3.0, 4.39, 6.74], [-3.01, 1.69, 6.76], [-1.0, 3.53, 7.81], [-1.0, 0.82, 7.72], [-3.01, 2.56, 8.97], [-3.01, 5.17, 9.09], [-1.0, 1.77, 10.03], [-1.0, 4.48, 10.33], [-3.0, 3.39, 11.23], [-3.01, 0.8, 11.7], [-1.0, 1.94, 12.49], [-1.0, 4.35, 12.93], [-3.01, 2.54, 13.91], [-3.01, 5.15, 13.96], [-1.0, 3.37, 15.16], [-1.0, 0.9, 15.23], [-3.01, 4.28, 16.24], [-3.01, 1.8, 16.31], [-1.01, 0.01, 17.49], [-1.0, 2.62, 17.54], [-3.01, 0.8, 18.55], [-3.02, 3.14, 19.12], [-1.05, 4.38, 19.75], [-0.99, 1.81, 20.23], [-3.01, 0.52, 21.01], [-2.99, 3.32, 21.59], [-1.01, 0.08, 22.33], [-0.9, 2.68, 22.47], [-11.02, 4.39, 6.74], [-11.02, 1.69, 6.76], [-9.02, 3.53, 7.81], [-9.02, 0.82, 7.72], [-11.02, 2.56, 8.97], [-11.02, 5.17, 9.09], [-9.02, 1.77, 10.03], [-9.01, 4.48, 10.33], [-11.02, 3.39, 11.23], [-11.02, 0.8, 11.7], [-9.02, 1.94, 12.49], [-9.02, 4.35, 12.93], [-11.02, 2.54, 13.91], [-11.02, 5.15, 13.96], [-9.02, 3.37, 15.16], [-9.02, 0.9, 15.23], [-11.02, 4.28, 16.24], [-11.02, 1.8, 16.31], [-9.01, 0.01, 17.49], [-9.02, 2.62, 17.54], [-11.02, 0.77, 18.56], [-11.02, 3.19, 19.02], [-8.97, 4.38, 19.76], [-9.03, 1.81, 20.23], [-11.02, 0.74, 21.08], [-11.02, 3.54, 21.43], [-9.01, 0.08, 22.33], [-9.12, 2.67, 22.46], [-3.53, 3.16, 33.59], [-3.53, 1.44, 31.27], [-5.03, 2.3, 29.0], [-3.49, 3.09, 26.77], [-3.3, 1.33, 24.06], [-6.53, 3.16, 33.59], [-6.53, 1.44, 31.27], [-8.03, 2.3, 29.0], [-6.56, 3.08, 26.78], [-6.76, 1.32, 24.01], [-5.03, 0.58, 33.59], [-5.03, 4.02, 31.27], [-6.53, 4.88, 29.0], [-5.03, 0.64, 26.61], [-5.04, 3.87, 24.63], [-9.54, 3.16, 33.59], [-9.54, 1.44, 31.27], [-11.04, 2.3, 29.0], [-9.57, 3.24, 26.73], [-9.61, 1.51, 24.58], [-8.03, 0.58, 33.59], [-8.03, 4.02, 31.27], [-9.54, 4.88, 29.0], [-7.95, 0.56, 26.68], [-7.9, 3.93, 24.45], [-0.52, 3.16, 33.59], [-0.52, 1.44, 31.27], [-2.02, 2.3, 29.0], [-0.49, 3.24, 26.73], [-0.45, 1.51, 24.58], [-11.04, 0.58, 33.59], [-11.04, 4.02, 31.27], [-0.52, 4.88, 29.0], [-11.04, 0.56, 26.76], [-11.03, 4.17, 24.2], [-2.02, 0.58, 33.59], [-2.02, 4.02, 31.27], [-3.53, 4.88, 29.0], [-2.1, 0.55, 26.68], [-2.16, 3.93, 24.44]], "largest_force_eV_per_A": 0.022}, "run_times": ["structure search with the learned potential PET-MAD and D3 (124 atoms): 247 s on 16 vCPUs (AMD EPYC).", "r²SCAN+rVV10 relaxation of a slab in our DFT code, 7 runs (40 to 124 atoms): 38 to 580 s each on 16 vCPUs (AMD EPYC, Intel Xeon).", "r²SCAN+rVV10 single point of a slab in our DFT code, 7 runs (40 to 124 atoms): 32 to 617 s each on 16 vCPUs (AMD EPYC, Intel Xeon)."]}